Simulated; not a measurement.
{"formula": "BiNbO4", "space_group": "P-1", "property": "point defect", "of": {"defect": "interstitial O"}, "method": {"name": "r²SCAN supercell at one k-point, searched from several starting structures in PBEsol, relaxed in VASP, given its energies by single points in our DFT code, corrected for its size, and set against HSE06's band edges", "program": "VASP 6.6.1 for the supercells' structures, with our DFT code for their energies, our DFT code for the band edges and the permittivity, and pydefect 0.10.1 for the correction", "known_error": "This sort of defect wasn't checked systematically, but donors' levels deeper than 0.1 eV were 0.4 eV from measured ones on average, and anion vacancies' 0.6 eV; formation energies were 0.5 eV off for Schottky and Frenkel pairs, nearly all in halides, and a like calculation of neutral oxygen vacancies was 0.8 eV off. All those tests but the oxygen vacancies' had VASP's energies for the supercells, and not our DFT code's. The cells weren't relaxed again in our DFT code, which would usually change the energies only slightly."}, "notes": ["Charges from 0 to −2 were calculated, in a supercell of 72 atoms whose images lie 9.7 Å apart. There, at one mean-value k-point, away from Γ, VASP relaxed nine defect structures with PBEsol, and then, with r²SCAN, the best at each charge that the defect held. A relaxation stops, often at its first step in the second functional, once it is predicted to gain under 4 meV more in the first or 8 meV in the second, and that gain is counted. One that runs out of steps may have up to 50 meV left. The size correction (after Kumagai and Oba) uses a static permittivity of 23 to 68 by axis.", "Only its likeliest places were calculated, so a lower one may have been missed. Only the nearest neighbours are listed, so longer bonds may be left out. In such a compound of Bi and Nb, HSE06's gap may be too wide as well as too narrow, and the levels' depths err with it. The edges' error also passes into the formation energies of charged states, and of those with a shallow or localised carrier.", "The remaining notes are on the crystal's structure and ground state.", "A real form can lie above another if it is made at high pressure or temperature. DFT can also misrank two forms, as r²SCAN puts rutile above anatase, and hcp Co above bcc.", "With spin–orbit coupling a gap in r²SCAN is usually too narrow, so it needn't be nearer the real one than the gap without."], "caution": "Some of these results are doubtful; see the notes after them.", "structure": {"cell": {"a": 5.543, "b": 7.651, "c": 7.973, "alpha": 77.79, "beta": 89.74, "gamma": 92.86}, "sites": [["Bi", "2i", 0.2169, 0.1667, 0.1264], ["Bi", "2i", 0.2651, 0.1219, 0.6282], ["Nb", "2i", 0.255, 0.6747, 0.1779], ["Nb", "2i", 0.2768, 0.6554, 0.6783], ["O", "2i", 0.0386, 0.8442, 0.6472], ["O", "2i", 0.0626, 0.4534, 0.7177], ["O", "2i", 0.0586, 0.894, 0.1765], ["O", "2i", 0.2011, 0.6704, 0.9515], ["O", "2i", 0.3434, 0.6808, 0.4472], ["O", "2i", 0.4209, 0.448, 0.2286], ["O", "2i", 0.4599, 0.1701, 0.8612], ["O", "2i", 0.4943, 0.104, 0.3219]], "relaxed_in": "r²SCAN", "starting_structure": "a measured one from the Crystallography Open Database"}, "values": {"host_band_gap_eV": 3.84, "stable_charges": [0, -2], "further_charges_may_be_stable": true, "transition_levels": [{"charges": "0/-2", "above_valence_band_eV": 1.26, "below_conduction_band_eV": 2.59}], "formation_energy_with_fermi_level_at_valence_band_top_eV": {"0": 2.37, "-2": 4.89}, "formation_energy_with_fermi_level_in_mid_gap_eV": 1.04, "growth_for_these_energies": {"favours_the_defect": "most", "chemical_potentials_from_elements_at_0_K_eV": {"O": -1.1}, "in_equilibrium_with": ["O₂ gas at 1000 K and 1 bar"]}, "opposite_growth": {"chemical_potentials_from_elements_at_0_K_eV": {"O": -2.44}, "in_equilibrium_with": ["elemental Bi", "solid Nb₂O₅ from the Materials Project"], "adds_to_formation_energy_eV": 1.34}}, "ground_state": {"method": "r²SCAN", "program": "our DFT code", "energy_above_hull_meV_per_atom": 8, "magnetic_order": "none"}, "notes_on_the_results": {"notes": ["Aligned by the mean electrostatic potential, HSE06's valence-band top lies 0.48 eV below r²SCAN's, and its conduction-band bottom 0.33 eV above r²SCAN's, whose gap is 3.03 eV with the supercell's settings. These values leave out spin–orbit coupling, which narrows the ground state's gap by 0.11 eV. Unless it is said below, a deep level stays put while those edges move, so its depth changes by that edge's shift.", "The formation energies and levels are from single points in our DFT code with r²SCAN, at the same k-point, on the structures that VASP relaxed: the perfect cell's and the defect's at charges of 0, −1 and −2, and also as the trapped hole distorts it. The elements' energies are our DFT code's too, as the chemical potentials are. The structures, the spins, the orbitals that decide which states count and the relaxation that follows a capture are VASP's. So are r²SCAN's own gap and band edges above.", "The level (0/−2) takes more than one electron at once (negative U), and there the charge −1 lies 0.43 eV higher with its hole self-trapped (and its self-interaction taken out).", "At a charge of −2, it has 2 Nb at 2.03 to 2.07 Å, 3 O at 2.28 to 2.39 Å and 1 Bi at 2.37 Å, and 2 O atoms have moved 0.6 to 0.8 Å away from it. At a charge of 0, it has 1 O at 1.48 Å, and one O atom has moved 0.7 Å away from it.", "From its element at 0 K, whatever else that would form, it costs 1.10 eV less.", "The following capture's numbers are only for information, and aren't settled, since one of its two states is never stable. At a charge of −1 the defect can capture an electron from the conduction-band bottom, which frees 3.01 eV. The atoms then move, by 3.9 amu^½ Å in mass-weighted distance, and give 1.39 eV to phonons, so the emission peaks at 1.62 eV. Of that relaxation, 0.30 eV is the correction for the cell's size, mostly for the ions' polarisation beyond it. The motion and its forces are only those within the cell. By the forces that set off that motion, the phonons' mean energy is 58 meV, and so the Huang–Rhys factor is 24. That makes the band 0.67 eV wide at half its height in the cold, and 0.75 eV at 300 K. The two states' parabolas cross 0.47 eV up, which is the classical barrier to capture without light. Any error in HSE06's gap passes into these energies. This capture is at the level (−1/−2), 0.83 eV above the valence-band top and 3.01 eV below the conduction-band bottom. That isn't among the levels above, since the state at a charge of −1 misses being stable by 0.43 eV where it comes nearest. In that state the hole traps itself. It is shared by two O, which close from 2.28 to 2.05 Å and hold 39% and 35% of its orbital.", "No run was made at a positive charge, since the search stops where PBEsol shows no level of the defect's own for more holes, so such a state isn't ruled out.", "With the Fermi level at the valence-band top, the formation energy is 4.06 eV at a charge of −1. By these runs that charge is never stable.", "O₂ is taken as no richer than at 1000 K and 1 bar, and all else is at 0 K. With the Fermi level less than 1.40 eV below the conduction-band bottom its energy is below zero, so it would form until it had pushed the Fermi level back.", "The remaining notes are on the crystal's structure and ground state.", "The crystal lies 8 meV per atom above another structure of this formula, a measured one (COD 1532718) in space group Pnna.", "Without spin–orbit coupling, a wide gap in r²SCAN of an oxide of Bi is typically within about 10% of the measured edge of absorption."]}, "run_times": {"this_property": ["Our DFT code, r²SCAN single point, 6 runs: from 16 s (24 atoms, 30 k-points) to 2.1 min (73 atoms, 1 k-point, spin-polarised, charged cell) on 4 vCPUs, summing to 6.7 min.", "Our DFT code, HSE06 single point with band energies (24 atoms, 18 k-points, bands at 1 k-point): 85 s on 16 vCPUs (AMD EPYC).", "Our DFT code, r²SCAN single point with band energies (24 atoms, 64 k-points, bands at 4 k-points): 11 s on 16 vCPUs (AMD EPYC).", "Our DFT code, r²SCAN single point with band energies (24 atoms, 64 k-points, bands at 13 k-points): 70 s on 4 vCPUs (Intel Xeon).", "Our DFT code, r²SCAN DFPT Γ-point phonons, permittivity and Born charges with their ground state (24 atoms, 30 k-points, further k-points of its own for the field's response): 92 s on 16 vCPUs (AMD EPYC).", "pydefect, finite-size charge corrections, 16 runs: 2 to 3 s each on 4 vCPUs, summing to 42 s.", "Its runs, timed or not, include those on the perfect crystal, and any on an element, but not those behind its hull of competing phases."]}}